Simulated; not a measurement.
{"formula": "KBr2Cl6", "space_group": "C2/c", "property": "relaxed structure and formation energy", "method": {"name": "r²SCAN+rVV10", "program": "dft", "known_error": "On compounds with a large volume per atom in our tests, it missed measured formation enthalpies by 0.06 eV per atom and volumes by 1.7% on average. Its competing phases and elements may have used any of our builds. Put on one zero, their energies agreed within 0.13 meV per atom in nine of ten, but about one magnetic run in fifty ended in another state."}, "notes": ["DFT took every step of the relaxation. No distortion of lower symmetry was looked for, except any that an order of spins or orbitals brings, so the crystal may be unstable against one.", "The hull is built from a list of measured and predicted phases of these elements, in the same method. Most of those were relaxed by a learned potential and then loosely by DFT, which in a few left the potential's cell as it was.", "The states at the Fermi level are averaged over about 0.1 eV.", "A label such as Cl1 counts that element's sites, in the structure's order.", "The formation energy is relative to bcc K, solid Br₂ and Cl₂ molecules.", "Without a U, r²SCAN+rVV10 can turn an insulating oxide or halide with moments into a metal.", "r²SCAN+rVV10 can give a metal moments that are too large, or that the real one lacks, and can choose the wrong order."], "caution": "Some of these results are doubtful; see the notes after them.", "values": {"formation_energy_eV_per_atom": -0.578, "energy_above_hull_meV_per_atom": 81, "cohesive_energy_eV_per_atom": 1.88, "band_gap_eV": 0.0, "states_at_fermi_level_per_eV_per_atom": 0.45, "unenhanced_sommerfeld_coefficient_mJ_per_K2_per_mol_of_atoms": 1.07, "density_g_per_cm3": 2.65, "volume_Å3_per_atom": 28.64, "magnetic_order": "ferromagnetic", "kind_of_order_is_decided_in_this_method": false, "net_moment_μB_per_formula_unit": 1.0, "dimensions_of_bonding": 3, "is_polar": false, "nearest_neighbours_Å": {"Cl–Cl": 2.07, "Br–Cl": 2.33, "K–Cl": 3.09}, "neighbours": {"K": "10 Cl at 3.09 to 3.33 Å", "Br": "2 Cl at 2.33 and 2.37 Å (179° apart)", "Cl1": "1 Br at 2.37 Å and 2 K at 3.09 and 3.31 Å", "Cl2": "1 Br at 2.33 Å and 1 K at 3.16 Å", "Cl3": "1 Cl at 2.07 Å and 2 K at 3.26 and 3.33 Å"}, "lowest_mixture_of_other_formulas": [{"formula": "KBrCl2", "space_group": "P2_1/c", "share_of_atoms": 0.444, "formation_energy_eV_per_atom": -1.261, "structure_is_from": "OQMD"}, {"formula": "Cl2", "space_group": "Cmce", "share_of_atoms": 0.333, "formation_energy_eV_per_atom": -0.207, "structure_is_from": "the Materials Project"}, {"formula": "BrCl", "space_group": "Cmcm", "share_of_atoms": 0.222, "formation_energy_eV_per_atom": -0.132, "structure_is_from": "the Materials Project"}], "energy_above_that_mixture_meV_per_atom": 81, "lower_form_from_a_second_start": {"space_group": "C2/c", "cell": {"a": 12.493, "b": 12.505, "c": 10.842, "beta": 143.66}, "sites": [["K", "4e", 0, 0.0515, 0.25], ["Br", "8f", 0.0944, 0.294, -0.0059], ["Cl", "8f", 0.0915, 0.1113, 0.0367], ["Cl", "8f", 0.0943, 0.484, -0.0518], ["Cl", "8f", 0.2175, 0.2745, 0.3824]]}}, "structure": {"cell": {"a": 11.767, "b": 12.938, "c": 10.434, "beta": 139.53}, "sites": [["K", "4e", 0, 0.0606, 0.25], ["Br", "8f", 0.1162, 0.2887, 0.0138], ["Cl", "8f", 0.1018, 0.1075, 0.0342], ["Cl", "8f", 0.1277, 0.4675, -0.0048], ["Cl", "8f", 0.2241, 0.2702, 0.3837]], "relaxed_in": "r²SCAN+rVV10", "before_relaxation": {"source": "a calculated one from the Alexandria database", "space_group": "C2/c", "cell": {"a": 12.137, "b": 13.211, "c": 10.415, "beta": 120.07}, "sites": [["K", "4e", 0, 0.0288, 0.25], ["Br", "8f", 0.1366, 0.2951, 0.0346], ["Cl", "8f", 0.0636, 0.1228, 0.0155], ["Cl", "8f", 0.1968, 0.4629, 0.0491], ["Cl", "8f", 0.2223, 0.2581, 0.3913]]}}, "notes_on_the_results": {"notes": ["A second start reached a lower form with another magnetic state, so the kind of order isn't decided.", "The crystal's relaxation moved far from the starting structure.", "Started from a learned potential's guess instead, DFT relaxes the crystal into another form, with space group C2/c and 27.88 Å³ per atom, which is 6 meV per atom lower, and which the energy above the hull doesn't count. That form is antiferromagnetic, with moments of up to 0.32 μB within atomic spheres.", "Neighbours in that form: K has 10 Cl at 3.06 to 3.39 Å. Br has 2 Cl at 2.34 and 2.43 Å (179° apart). Cl1 has 1 Br at 2.34 Å and 2 K at 3.06 and 3.39 Å. Cl2 has 1 Br at 2.43 Å, 1 Cl at 2.78 Å (Br–Cl–Cl 100°) and 1 K at 3.22 Å. Cl3 has 1 Cl at 2.05 Å and 2 K at 3.23 and 3.31 Å.", "The other values and the later notes are of the crystal, and not of that form.", "Another structure of this formula, one from Alexandria in space group C2/c too, is level with the crystal, and its volume is about 2% larger.", "The magnetic order is undecided, since the lowest states are too close to rank with confidence."]}, "run_times": {"relaxation_and_ground_state": ["The learned potential PET-MAD, first guess at the structure, which DFT may not use (18 atoms): 23 s on 4 vCPUs (AMD EPYC).", "r²SCAN+rVV10 single point, 30 runs (spin-polarised): from 8 s (18 atoms, 24 k-points, light settings) to 56 s (18 atoms, 192 k-points) on 16 vCPUs, summing to 10 min.", "r²SCAN+rVV10 single point, 2 runs (18 atoms, light settings): 16 s (24 k-points) and 20 s (36 k-points) on 4 vCPUs (Intel Xeon).", "r²SCAN+rVV10 relaxation, 5 runs (18 atoms, spin-polarised): from 16 s (36 k-points, 2 steps) to 78 s (80 k-points, 11 steps) on 16 vCPUs, summing to 3.1 min.", "r²SCAN+rVV10 single point, 4 runs (spin-polarised, light settings): from 33 s to 66 s (both of those: 18 atoms, 24 k-points) on 16 vCPUs (Intel Xeon), summing to 3.1 min.", "r²SCAN+rVV10 single point with band energies, 3 runs (18 atoms, 192 k-points, spin-polarised): from 31 s (bands at 73 k-points) to 70 s (bands at 162 k-points) on 16 vCPUs, summing to 2.2 min.", "Together these used 5.0 vCPU-hours."]}}